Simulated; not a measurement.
{"formula": "Zr3Sn", "space_group": "Pm-3n", "property": "vacancy", "of": {"defect": "Zr vacancy", "charge": 0}, "method": {"name": "r²SCAN supercell, relaxed in a fixed cell", "program": "dft", "known_error": "In 25 pure metals the vacancy's energy was 0.3 eV from the measured one on average and up to 1.1 eV off; no alloy or metallic compound was checked, and of magnetic compounds only two oxides, whose O vacancies were 0.3 and 0.9 eV too high."}, "notes": ["It is in a ferromagnetic supercell of 48 atoms that repeats every 9.8 Å.", "The values leave out spin–orbit coupling."], "caution": "Some of these results are doubtful; see the notes after them.", "values": {"formation_energy_with_its_atom_put_in_its_element_eV": 1.67, "the_same_with_no_atom_moved_eV": 1.92, "element_as": "ω-Zr (space group P6/mmm, lower in r²SCAN than its usual form)", "change_of_net_moment_muB": -2.2}, "structure": {"cell": {"a": 5.637}, "sites": [["Zr", "6c", 0.25, 0, 0.5], ["Sn", "2a", 0, 0, 0]], "relaxed_in": "r²SCAN", "starting_structure": "a calculated one from the Materials Project"}, "ground_state": {"method": "r²SCAN", "program": "dft", "energy_above_hull_meV_per_atom": 24, "magnetic_order": "ferromagnetic"}, "notes_on_the_results": {"notes": ["Relaxing moves the nearest atoms: 2 Zr by 0.26 Å inwards; 4 Sn by 0.04 Å outwards.", "A learned potential (PET-OMat) gave DFT its first guess, and found no other low minimum by pushing the atoms around this vacancy.", "The crystal lies above a mixture that has elemental Zr, so Zr's chemical potential in it may be above the element's, which would raise the energy by as much.", "The remaining notes are on the crystal's structure and ground state.", "DFT often gives a metal weak moments that the real one lacks, so this one's may not be real."]}, "run_times": {"this_property": ["The learned potential PET-OMat, relaxations of a supercell with a vacancy (47 atoms, 1 defect position): 27 s on 16 vCPUs (AMD EPYC).", "r²SCAN relaxation in a fixed cell, 2 runs (18 k-points, spin-polarised, 4 steps): 2.5 min (48 atoms) and 3.1 min (47 atoms) on 16 vCPUs (AMD EPYC).", "r²SCAN single point, 2 runs (8 atoms, spin-polarised): 9 s (108 k-points) and 2.2 min (864 k-points) on 4 vCPUs (AMD EPYC).", "r²SCAN single point, 2 runs (47 atoms, spin-polarised): 2.0 min (18 k-points) and 9.3 min (144 k-points) on 16 vCPUs (AMD EPYC).", "Together these used 4.8 vCPU-hours.", "Its runs, timed or not, include those on the perfect crystal, but not any shared ones behind its element's energy."]}}